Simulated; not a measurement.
{"formula": "Ba2PbO4", "space_group": "I4/mmm", "property": "Seebeck coefficient against doping and temperature", "of": {"carriers": "holes"}, "method": {"name": "Boltzmann equation at a constant relaxation time, on r²SCAN's bands with spin–orbit coupling", "program": "The DFT code and BoltzTraP2 26.3.1", "known_error": "In our only tests with gaps over 1 eV in r²SCAN, on three oxides and TiCoSb, whose gaps reach 2.2 eV, it fell short of all 14 measured coefficients, typically by a third."}, "notes": ["BoltzTraP2 interpolated the bands from 165 k-points that symmetry leaves distinct, and misses further points near the edges by about 1 meV.", "Each mass is that of one parabolic band with as many holes and the same conductivity or Seebeck coefficient.", "The values without an axis are for grains of all orientations side by side.", "While one sign of carrier conducts, the coefficient depends on how the relaxation time changes with energy, and not on its length. The second set of values has scattering in proportion to the density of states, which in doped crystals missed measurements by more, nearly always falling short, and sometimes had the wrong sign.", "Doping only moves the Fermi level in the static crystal's bands, which is crude at 10²¹ per cm³. Phonon drag and polarons are left out, and whether the crystal can be so doped or so heated isn't calculated.", "The remaining notes are on the crystal's structure and ground state.", "The gap in r²SCAN is typically 20 to 30% too narrow, by our tests."], "caution": "Some of these results are doubtful; see the notes after them.", "structure": {"cell": {"a": 4.328, "c": 13.273}, "sites": [["Ba", "4e", 0, 0, 0.3555], ["Pb", "2a", 0, 0, 0], ["O", "4c", 0, 0.5, 0], ["O", "4e", 0, 0, 0.1625]], "relaxed_in": "r²SCAN", "starting_structure": "a measured one from the Crystallography Open Database"}, "values": {"net_doping_per_cm3": [1e+18, 1e+19, 1e+20, 1e+21], "seebeck_coefficient_microvolt_per_K": {"300 K": [753, 555, 358, 171], "600 K": [814, 615, 417, 219], "900 K": [844, 646, 447, 248]}, "seebeck_coefficient_with_scattering_by_density_of_states_microvolt_per_K": {"300 K": [663, 466, 277, 138], "600 K": [786, 588, 391, 204], "900 K": [814, 625, 426, 230]}, "seebeck_coefficient_by_axis_microvolt_per_K": {"a": {"300 K": [775, 577, 380, 189], "600 K": [825, 627, 428, 228], "900 K": [848, 650, 451, 251]}, "c": {"300 K": [699, 501, 304, 114], "600 K": [765, 567, 369, 173], "900 K": [820, 622, 424, 230]}}, "conductivity_over_relaxation_time_1e18_per_ohm_m_s": {"300 K": [0.014, 0.14, 1.4, 13], "600 K": [0.012, 0.12, 1.2, 11], "900 K": [0.0098, 0.098, 0.97, 9.4]}, "conductivity_over_relaxation_time_by_axis_1e18_per_ohm_m_s": {"a": {"300 K": [0.015, 0.15, 1.5, 15], "600 K": [0.014, 0.14, 1.4, 14], "900 K": [0.012, 0.12, 1.2, 12]}, "c": {"300 K": [0.013, 0.13, 1.2, 9.3], "600 K": [0.0068, 0.068, 0.66, 5.6], "900 K": [0.0047, 0.047, 0.47, 4.2]}}, "fermi_level_below_the_valence_band_top_eV": {"300 K": [-0.15, -0.09, -0.03, 0.04], "600 K": [-0.37, -0.25, -0.13, 0.0], "900 K": [-0.6, -0.43, -0.25, -0.06]}, "conductivity_mass_in_electron_masses": {"300 K": [2.0, 2.0, 2.0, 2.1], "600 K": [2.4, 2.4, 2.4, 2.5], "900 K": [2.9, 2.9, 2.9, 3.0]}, "seebeck_mass_in_electron_masses": {"300 K": [7.5, 7.5, 7.5, 7.5], "600 K": [6.0, 6.0, 5.9, 5.6], "900 K": [5.0, 5.0, 5.0, 4.8]}, "highest_power_factor_over_relaxation_time_1e10_W_per_m_K2_s": {"300 K": 39, "600 K": 54, "900 K": 58}, "doping_at_that_power_factor_per_cm3": {"300 K": 1e+21, "600 K": 1e+21, "900 K": 1e+21}, "seebeck_coefficient_at_that_power_factor_microvolt_per_K": {"300 K": 171, "600 K": 219, "900 K": 248}, "gap_of_these_bands_eV": 1.75}, "ground_state": {"method": "r²SCAN", "program": "dft", "energy_above_hull_meV_per_atom": 0, "magnetic_order": "none"}, "notes_on_the_results": {"notes": ["The bands have a gap of 1.75 eV, against a gap of 1.75 eV without spin–orbit coupling.", "Within 0.3 eV of their top, the valence bands have maxima at the zone-boundary point k = (0.5, 0.5, 0) (2 valleys), at the zone-boundary point k = (0.5, 0.5, 0) (2 valleys, 0.05 eV lower), at the zone-boundary point k = (0.5, 0.5, 0) (2 valleys, 0.22 eV lower) and at a point near k = (0.43, 0, 0.01) (4 valleys, 0.24 eV lower). Here k is in the reciprocal axes of the conventional cell. Valleys with a barrier of under 15 meV between them count as one.", "The highest power factor is sought among the dopings of 10¹⁷ to 10²¹ per cm³ that give the coefficient the carriers' own sign, and leave the Fermi level within 0.5 eV of the gap. At 300, 600 and 900 K it is still rising at one of those limits.", "The remaining notes are on the crystal's structure and ground state.", "Learned potentials relaxed some other structures of this formula and put them higher, and DFT didn't calculate them, so one may still be lower."]}, "run_times": {"this_property": ["r²SCAN+SOC single point with band energies, 2 runs (7 atoms, 72 k-points): 11 s (bands at 38 k-points) and 15 s (bands at 133 k-points) on 16 vCPUs (Intel Xeon).", "r²SCAN+SOC single point with band energies (7 atoms, 72 k-points, bands at 34 k-points): 21 s on 4 vCPUs (Intel Xeon).", "BoltzTraP2, band interpolation and Boltzmann transport (7 atoms, 8 bands, 165 irreducible k-points): 6 s on 4 vCPUs (AMD EPYC).", "BoltzTraP2, band interpolation and search for valleys (7 atoms, 8 bands, 165 irreducible k-points): 4 s on 4 vCPUs (AMD EPYC).", "Together these used 9.0 vCPU-minutes."]}}